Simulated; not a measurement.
{"formula": "SmB3O6", "space_group": "C2/c", "property": "phonon spectrum", "method": {"name": "harmonic phonons by finite displacements in r²SCAN", "program": "Our DFT code for the forces and phonopy 4.13 for the interpolation, with our own scripts for the force constants and sums", "known_error": "In our tests of r²SCAN on insulators without moments, the highest optical frequency at Γ, without any longitudinal shift, was typically 1.3% from the measured one (91 crystals) and the entropy at 298 K 1.2% (62), with nine in ten within about 6 and 4%, but one soft polar mode was 30% too low."}, "notes": ["The force constants are from frozen waves at 6 distinct wavevectors, on a superlattice that is at least 12 Å across.", "The LO–TO splitting is from Born charges and ε∞ found by perturbation theory in our DFT code with r²SCAN.", "The optical frequencies at Γ are without the shift of the longitudinal modes.", "The sums over the modes are given whether or not the crystal survives to each temperature, and leave out anharmonicity and thermal expansion.", "The sums also lack the part of the 4f electrons that are held in the core.", "An instability between the calculated wavevectors could be missed, as could a weak one to a uniform strain.", "The Debye temperature is that of a Debye spectrum with the same mean frequency, and can lie far from the usual one, which rests on the sound waves.", "The dispersion's lines are in the reciprocal axes of the conventional cell, and run from Γ up to the wave that doubles the primitive cell. A point with * is interpolated, which is least sure for the lowest branches, and can make a real mode imaginary. At ζ = 0 the longitudinal modes have their shift for that direction.", "Wavevectors q are in the reciprocal axes of the conventional cell.", "Our tests of these vibrations against measurement had no crystal with a partly filled 4f shell in the core.", "The remaining notes are on the crystal's structure and ground state.", "A real form can lie above another if it is made at high pressure or temperature. DFT can also misrank two forms, as r²SCAN puts rutile above anatase, and hcp Co above bcc.", "Sm is calculated as trivalent, with its 4f electrons held in the core, so their moment and levels are left out. Its PAW file is pslibrary's, regenerated with an added f projector that was set by agreement with VASP.", "Sm's empty 4f level may really lie below the conduction band, and narrow the gap.", "The gap in r²SCAN is usually too narrow, unless a real 4f level lies inside it."], "caution": "The crystal's structure or ground state is in some doubt; see the notes after the results.", "structure": {"cell": {"a": 9.711, "b": 8.047, "c": 6.284, "beta": 126.3}, "sites": [["Sm", "4e", 0, 0.1995, 0.25], ["B", "4e", 0, 0.7796, 0.25], ["B", "8f", 0.2251, 0.4347, 0.0864], ["O", "8f", 0.1051, 0.1104, 0.7092], ["O", "8f", 0.1018, 0.3127, 0.9945], ["O", "8f", 0.2003, 0.4092, 0.503]], "relaxed_in": "r²SCAN", "starting_structure": "a measured one from the Crystallography Open Database"}, "values": {"has_imaginary_modes": false, "highest_frequency_cm-1": 1577, "optical_frequencies_at_gamma_cm-1": [106, 108, 142, 148, 152, 178, 182, 183, 188, 204, 210, 219, 222, 245, 261, 265, 307, 307, 341, 365, 367, 374, 453, 497, 521, 524, 532, 548, 552, 587, 614, 616, 637, 669, 670, 755, 756, 768, 776, 813, 816, 881, 931, 931, 961, 1050, 1090, 1105, 1107, 1166, 1191, 1212, 1296, 1406, 1424, 1434, 1445], "highest_longitudinal_frequency_at_gamma_cm-1": 1577, "frequencies_at_zone_boundary_cm-1": {"q = (1, 0, 0)": [38, 94, 96, 119, 120, 120, 148, 167, 173, 186, 190, 192, 214, 214, 215, 223, 225, 238, 246, 299, 314, 346, 366, 402, 408, 462, 508, 522, 522, 528, 536, 550, 560, 622, 626, 629, 678, 702, 719, 733, 788, 803, 813, 827, 894, 927, 939, 960, 1086, 1098, 1109, 1143, 1167, 1174, 1191, 1362, 1401, 1406, 1410, 1549], "q = (1/2, 1/2, 0)": [72, 81, 95, 100, 128, 131, 156, 170, 180, 186, 193, 196, 208, 213, 216, 220, 239, 241, 262, 276, 311, 331, 350, 359, 449, 458, 496, 509, 525, 538, 569, 573, 584, 586, 618, 620, 693, 694, 705, 711, 763, 767, 878, 884, 911, 912, 947, 950, 1032, 1090, 1108, 1123, 1190, 1196, 1256, 1277, 1412, 1416, 1448, 1524], "q = (1/2, 1/2, 1/2)": [93, 100, 111, 130, 132, 142, 149, 152, 163, 177, 184, 199, 206, 216, 216, 231, 241, 242, 291, 297, 320, 350, 355, 358, 379, 456, 510, 515, 528, 533, 539, 560, 564, 618, 625, 627, 678, 689, 743, 755, 775, 785, 810, 827, 901, 930, 936, 973, 1073, 1085, 1118, 1121, 1174, 1175, 1218, 1315, 1416, 1416, 1455, 1486], "q = (1, 0, 1/2)": [96, 96, 123, 123, 133, 133, 152, 152, 182, 182, 193, 193, 202, 202, 226, 226, 264, 264, 283, 283, 309, 309, 343, 343, 435, 435, 505, 505, 534, 534, 573, 573, 589, 589, 618, 618, 698, 698, 714, 714, 758, 758, 883, 883, 922, 922, 953, 953, 1059, 1059, 1109, 1109, 1205, 1205, 1252, 1252, 1403, 1403, 1470, 1470], "q = (0, 0, 1/2)": [108, 108, 119, 119, 140, 140, 156, 156, 183, 183, 195, 195, 203, 203, 217, 217, 251, 251, 285, 285, 315, 315, 359, 359, 437, 437, 502, 502, 522, 522, 574, 574, 587, 587, 616, 616, 702, 702, 717, 717, 763, 763, 881, 881, 907, 907, 945, 945, 1045, 1045, 1133, 1133, 1196, 1196, 1281, 1281, 1408, 1408, 1458, 1458]}, "dispersion_cm-1": {"(ζ, 0, 0)": {"ζ = 0": [0, 0, 0, 106, 108, 142, 148, 162, 178, 182, 183, 192, 204, 210, 219, 231, 261, 265, 266, 307, 312, 341, 365, 367, 374, 453, 498, 524, 532, 541, 548, 552, 587, 616, 634, 637, 669, 673, 755, 756, 768, 776, 813, 816, 909, 931, 931, 1011, 1050, 1090, 1105, 1109, 1191, 1212, 1296, 1321, 1406, 1424, 1434, 1445], "ζ = 1/2*": [66, 85, 102, 119, 131, 143, 167, 168, 175, 181, 183, 189, 206, 213, 217, 224, 241, 253, 271, 281, 311, 320, 346, 363, 431, 443, 499, 510, 526, 535, 575, 578, 589, 592, 610, 621, 690, 691, 716, 731, 748, 777, 875, 876, 901, 923, 947, 949, 1033, 1085, 1112, 1133, 1192, 1194, 1245, 1337, 1402, 1403, 1429, 1507], "ζ = 1": [38, 94, 96, 119, 120, 120, 148, 167, 173, 186, 190, 192, 214, 214, 215, 223, 225, 238, 246, 299, 314, 346, 366, 402, 408, 462, 508, 522, 522, 528, 536, 550, 560, 622, 626, 629, 678, 702, 719, 733, 788, 803, 813, 827, 894, 927, 939, 960, 1086, 1098, 1109, 1143, 1167, 1174, 1191, 1362, 1401, 1406, 1410, 1549]}, "(0, ζ, 0)": {"ζ = 0": [0, 0, 0, 106, 108, 142, 148, 152, 178, 183, 188, 190, 210, 219, 222, 245, 251, 261, 265, 307, 311, 346, 365, 367, 377, 453, 497, 521, 524, 532, 548, 552, 592, 614, 616, 637, 669, 670, 755, 757, 768, 781, 816, 836, 881, 931, 931, 961, 1090, 1105, 1106, 1107, 1166, 1191, 1212, 1297, 1406, 1434, 1445, 1577], "ζ = 1/2*": [32, 87, 106, 114, 135, 139, 149, 162, 164, 179, 190, 198, 200, 214, 217, 226, 238, 252, 258, 301, 315, 352, 353, 368, 389, 452, 508, 522, 524, 533, 537, 552, 581, 613, 626, 638, 673, 682, 734, 754, 777, 791, 807, 834, 890, 929, 930, 966, 1085, 1105, 1109, 1119, 1174, 1175, 1200, 1333, 1408, 1418, 1426, 1563], "ζ = 1": [38, 94, 96, 119, 120, 120, 148, 167, 173, 186, 190, 192, 214, 214, 215, 223, 225, 238, 246, 299, 314, 346, 366, 402, 408, 462, 508, 522, 522, 528, 536, 550, 560, 622, 626, 629, 678, 702, 719, 733, 788, 803, 813, 827, 894, 927, 939, 960, 1086, 1098, 1109, 1143, 1167, 1174, 1191, 1362, 1401, 1406, 1410, 1549]}, "(0, 0, ζ)": {"ζ = 0": [0, 0, 0, 106, 108, 142, 148, 152, 178, 182, 183, 204, 210, 217, 219, 242, 259, 261, 265, 307, 313, 341, 365, 367, 374, 453, 498, 524, 528, 532, 548, 552, 587, 616, 617, 637, 669, 687, 755, 756, 768, 776, 813, 816, 881, 931, 931, 1004, 1050, 1090, 1105, 1110, 1191, 1212, 1275, 1296, 1424, 1424, 1434, 1445], "ζ = 1/4*": [68, 70, 106, 111, 119, 141, 149, 172, 179, 179, 182, 198, 205, 210, 232, 236, 240, 242, 265, 296, 318, 342, 355, 366, 394, 478, 481, 508, 525, 534, 550, 574, 581, 603, 606, 652, 667, 694, 732, 747, 756, 770, 836, 864, 885, 930, 930, 984, 1048, 1060, 1117, 1131, 1190, 1208, 1275, 1290, 1411, 1416, 1446, 1458], "ζ = 1/2": [108, 108, 119, 119, 140, 140, 156, 156, 183, 183, 195, 195, 203, 203, 217, 217, 251, 251, 285, 285, 315, 315, 359, 359, 437, 437, 502, 502, 522, 522, 574, 574, 587, 587, 616, 616, 702, 702, 717, 717, 763, 763, 881, 881, 907, 907, 945, 945, 1045, 1045, 1133, 1133, 1196, 1196, 1281, 1281, 1408, 1408, 1458, 1458]}}, "density_of_states": {"bin_width_cm-1": 100, "percent_of_modes": [4, 16, 13, 8, 4, 11, 7, 7, 4, 6, 3, 6, 3, 1, 6, 1]}, "mean_frequency_cm-1": 606, "mean_frequency_by_element_cm-1": {"Sm": 137, "B": 886, "O": 544}, "debye_temperature_of_the_mean_frequency_K": 1162, "widest_gap_cm-1": 38, "branch_groups": [{"branches": 48, "range_cm-1": [0, 1012], "kinetic_energy_percent": {"O": 65, "B": 23, "Sm": 12}}, {"branches": 4, "range_cm-1": [1032, 1145], "kinetic_energy_percent": {"O": 59, "B": 41}}, {"branches": 4, "range_cm-1": [1166, 1362], "kinetic_energy_percent": {"B": 65, "O": 35}}, {"branches": 4, "range_cm-1": [1400, 1577], "kinetic_energy_percent": {"B": 70, "O": 30}}], "zero_point_energy_meV_per_atom": 112.6, "vibrational_free_energy_meV_per_atom": {"50 K": 113, "100 K": 112, "200 K": 106, "298 K": 94, "600 K": 32, "1000 K": -98}, "vibrational_entropy_J_per_K_mol_atoms": {"50 K": 0.7, "100 K": 3.1, "200 K": 8.5, "298 K": 13.4, "600 K": 25.5, "1000 K": 36.6}, "isochoric_heat_capacity_J_per_K_mol_atoms": {"50 K": 1.8, "100 K": 5.4, "200 K": 10.4, "298 K": 14.1, "600 K": 20.2, "1000 K": 22.9}, "isochoric_specific_heat_at_298_K_J_per_g_K": 0.505, "mean_on_site_force_constant_N_per_m": {"Sm": 213, "B": 593, "O": 396}, "rms_displacement_along_one_axis_at_298_K_Å": {"Sm": 0.066, "B": 0.07, "O": 0.087}, "rms_displacement_along_one_axis_at_0_K_Å": {"Sm": 0.031, "B": 0.051, "O": 0.056}, "rms_displacement_by_axis_at_298_K_Å": {"Sm": {"a": 0.068, "b": 0.066, "c": 0.07}, "B": {"a": 0.072, "b": 0.068, "c": 0.079}, "O": {"a": 0.09, "b": 0.084, "c": 0.097}}}, "ground_state": {"method": "r²SCAN", "program": "our DFT code", "energy_above_hull_meV_per_atom": 17, "magnetic_order_without_4f_moments": "none"}, "notes_on_the_results": {"notes": ["The zone's boundary is listed only where a wave doubles the cell. The softest mode there has 51% of its kinetic energy on O and 45% on Sm, and moves the atoms mostly along a. O moves furthest.", "The remaining notes are on the crystal's structure and ground state.", "The crystal lies 17 meV per atom above another structure of this formula, one from the Materials Project in space group Pnma."]}, "run_times": {"this_property": ["Our DFT code, r²SCAN single point, 33 runs (20 atoms, 4×4×4 k-mesh): 13 to 26 s each on 4 vCPUs (AMD EPYC), summing to 12 min.", "Our DFT code, r²SCAN single point, 108 runs (40 atoms, 32 k-points): 12 to 23 s each on 16 vCPUs (AMD EPYC), summing to 32 min.", "Our DFT code, r²SCAN DFPT permittivity and Born charges with their ground state (20 atoms, 45 k-points): 66 s on 16 vCPUs (AMD EPYC).", "phonopy, phonon spectrum and thermal properties from given force constants (20 atoms): 8 s on 4 vCPUs (AMD EPYC).", "phonopy, phonon density of states from given force constants (20 atoms): 4 s on 4 vCPUs (AMD EPYC).", "phonopy, phonon dispersion from given force constants (20 atoms): 2 s on 4 vCPUs (AMD EPYC).", "Together these used 9.7 vCPU-hours."]}}